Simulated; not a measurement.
{"formula": "SnTe2", "space_group": "P2_1/m", "property": "electric field gradients and quadrupole couplings", "method": {"name": "r²SCAN+rVV10", "program": "dft", "known_error": "In our tests on 74 crystals, 83 quadrupole couplings of various elements lay typically 10% from the measured ones, and within 25% four times in five, though small ones can be far off."}, "notes": ["The gradients are for atoms at rest. Vzz is the tensor's principal value of largest size. A site's number counts its element's sites in the structure's order.", "Spin–orbit coupling is left out, which can move the gradients at and beside Sn and Te. In our tests it moved some heavy elements' by next to nothing, and Bi's in Bi₂Se₃ by over half."], "caution": "Some of these results are doubtful; see the notes after them.", "values": {"sites": {"Sn": {"Vzz_1e21_V_per_m2": 7.48, "asymmetry": 0.53, "Vzz_axis": "at 73° to its shortest bond (to Te)"}, "Te1": {"Vzz_1e21_V_per_m2": -12.2, "asymmetry": 0.15}, "Te2": {"Vzz_1e21_V_per_m2": -58.4, "asymmetry": 0.06}}}, "structure": {"cell": {"a": 6.234, "b": 4.261, "c": 7.416, "beta": 100.94}, "sites": [["Sn", "2e", 0.0328, 0.25, 0.237], ["Te", "2e", 0.2659, 0.25, 0.9255], ["Te", "2e", 0.6748, 0.25, 0.5383]], "relaxed_in": "r²SCAN+rVV10", "starting_structure": "a calculated one from the Open Quantum Materials Database"}, "ground_state": {"method": "r²SCAN+rVV10", "program": "dft", "energy_above_hull_meV_per_atom": 48, "magnetic_order": "none"}, "notes_on_the_results": {"notes": ["By Löwdin's projections, Sn's p orbital along the axis of Vzz holds 0.69 electrons, and the two across it 0.76 each on average. These counts move charge from anions to cations, so they compare only between sites with like neighbours, and to about 0.03 electron. In our tests an imbalance of under 0.2 electron followed the gradient poorly.", "At Te1 and Te2, a coarser mesh of k-points may change the gradient by up to a quarter, or by 0.04 × 10²¹ V/m² where it is small.", "The remaining notes are on the crystal's structure and ground state.", "Another structure of this formula, one built by analogy with a form of SnS₂, in space group P6_3mc, lies 5 meV per atom below the crystal."]}, "run_times": {"this_property": ["r²SCAN+rVV10 single point with electric field gradients, 2 runs (6 atoms): 13 s (960 k-points) and 26 s (2,080 k-points) on 16 vCPUs (AMD EPYC).", "r²SCAN+rVV10 single point (6 atoms, 448 k-points): 13 s on 16 vCPUs (AMD EPYC).", "Together these used 14 vCPU-minutes."]}}